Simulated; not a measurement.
{"formula": "BaOs(PO4)2", "space_group": "C2/m", "property": "Mössbauer parameters", "of": {"nucleus": "189Os"}, "method": {"name": "r²SCAN", "program": "dft", "known_error": "These runs use the DFT code's usual PAW data, as the ground state did."}, "notes": ["The parameters are for atoms at rest. Velocities are for the γ ray of 36.2 keV. The coupling is eQVzz, for the ground level's tabulated quadrupole moment Q of +860 mb (Stone, IAEA, INDC(NDS)-0833, 2021).", "The hyperfine field rests on the calculated magnetic order, leaves out its orbital and dipolar parts, which can be as large, and isn't given as a value. It has hardly been tested at this nucleus, and may be several times off.", "The isomer shift is against a source of ¹⁸⁹Ir, from the density at the nucleus by a straight line that is fitted to the measured shifts of 5 sites. So few sites, none of them in an alloy, make the known error itself unsure, and three of them are complex ions, which we calculated in salts of our own choice. We haven't compared this nucleus's calculated couplings with measured ones.", "Spin–orbit coupling is left out, which can move the gradients at and beside Os. In our tests it moved some heavy elements' by next to nothing, and Bi's in Bi₂Se₃ by over half.", "The gradients are those of the magnetic state, whose order, uneven filling of the orbitals or slight distortion can give a site a gradient or an asymmetry that the structure's symmetry forbids.", "The gradient at Os depends on how its open d shell is filled, which spin–orbit coupling, left out here, can change. In our tests on four salts of Fe with nearly degenerate d orbitals, the splittings were mostly 1.6 to 3 times too large.", "The remaining notes are on the crystal's structure and ground state.", "With spin–orbit coupling a gap in r²SCAN is usually too narrow, so it needn't be nearer the real one than the gap without.", "The magnetic orders were compared without spin–orbit coupling, which is strong on Os, and can change which is lowest.", "r²SCAN can choose the wrong magnetic order, or give one to a crystal that really has none."], "caution": "The crystal's structure or ground state is in some doubt; see the notes after the results.", "structure": {"cell": {"a": 8.129, "b": 5.242, "c": 7.807, "beta": 95.17}, "sites": [["Ba", "2a", 0, 0, 0], ["Os", "2c", 0, 0, 0.5], ["P", "4i", 0.3714, 0, 0.7026], ["O", "4i", 0.2404, 0, 0.5483], ["O", "4i", 0.3118, 0, 0.8804], ["O", "8j", 0.0188, 0.2585, 0.3122]], "relaxed_in": "r²SCAN", "starting_structure": "a calculated one, made by putting other elements into a structure from the Materials Project or the Crystallography Open Database and relaxing it with the learned potential PET-OMat"}, "values": {"sites": {"Os": {"isomer_shift_mm_per_s": 1.34, "quadrupole_coupling_mm_per_s": -28.24, "Vzz_1e21_V_per_m2": -39.7, "asymmetry": 0.38, "Vzz_axis": "at 56° to its shortest bond (to O)", "contact_hyperfine_field_T": null}}}, "ground_state": {"method": "r²SCAN", "program": "dft", "energy_above_hull_meV_per_atom": 4, "magnetic_order": "antiferromagnetic"}, "notes_on_the_results": {"notes": ["At Os the calculation gives a contact hyperfine field of size 81.6 T.", "By Löwdin's projections in the DFT code, Os's d orbitals hold 5.91 electrons, and dxy + dx²−y² − (dxz + dyz)/2 − dz² is −0.55, with z along the axis of Vzz. These counts move charge from anions to cations, so they compare only between sites with like neighbours, and to about 0.03 electron. A positive imbalance makes Vzz more positive, but uneven p orbitals, which aren't counted, often outweigh it.", "The remaining notes are on the crystal's structure and ground state.", "Without a U, the gap in r²SCAN of a compound with moments on an open d shell can be several times too narrow.", "By the formula's charges, its Os has four 5d electrons, and in an octahedron spin–orbit coupling usually leaves such an ion with no moment (J = 0). So the real crystal may well have no moments on Os, and no order of them. In our tests K₂OsBr₆ and Ba₂YIrO₆ kept their moments even with the coupling, though both are really non-magnetic (Warzanowski et al., doi:10.1103/PhysRevB.108.125120, 2023; and Hammerath et al., arXiv:1707.06027, 2017)."]}, "run_times": {"this_property": ["r²SCAN single point with electric field gradients (24 atoms, 128 k-points, spin-polarised): 32 s on 16 vCPUs (Intel Xeon).", "r²SCAN single point (24 atoms, 128 k-points, spin-polarised): 48 s on 16 vCPUs (AMD EPYC).", "Together these used 21 vCPU-minutes."]}}